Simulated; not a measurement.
{"formula": "CaCN2", "space_group": "R-3m", "property": "vacancy", "of": {"defect": "Ca vacancy", "charge": 0}, "method": {"name": "r²SCAN supercell, relaxed in a fixed cell", "program": "dft", "known_error": "In 25 pure metals the vacancy's energy was 0.3 eV from the measured one on average and up to 1.1 eV off, and five vacancies other than O's in compounds with a gap were 0.2 to 1.1 eV too low; no alloy or metallic compound was checked, and of magnetic compounds only two oxides, whose O vacancies were 0.3 and 0.9 eV too high."}, "notes": ["It is in a supercell of 60 atoms that repeats every 10.1 Å.", "In the compound the chemical potential of Ca is at most its element's, and wherever it is lower, the vacancy costs less by as much.", "Only the neutral defect was calculated, though in a crystal with a gap a charged one may cost less.", "The remaining notes are on the crystal's structure and ground state.", "The gap in r²SCAN is typically 20 to 30% too narrow, by our tests."], "caution": "Some of these results are doubtful; see the notes after them.", "structure": {"cell": {"a": 3.683, "c": 14.795}, "sites": [["Ca", "3a", 0, 0, 0], ["C", "3b", 0, 0, 0.5], ["N", "6c", 0, 0, 0.417]], "relaxed_in": "r²SCAN", "starting_structure": "a measured one from the Crystallography Open Database"}, "values": {"formation_energy_with_its_atom_put_in_its_element_eV": 8.23, "the_same_with_no_atom_moved_eV": 9.36, "element_as": "fcc Ca (space group Fm-3m)", "change_of_net_moment_muB": null}, "ground_state": {"method": "r²SCAN", "program": "dft", "energy_above_hull_meV_per_atom": 0, "magnetic_order": "none"}, "notes_on_the_results": {"notes": ["Relaxing moves the nearest atoms: 6 N by 0.34 Å outwards on average.", "It has no moment. A state with 1.6 μB lies 0.04 eV lower in this cell. It was set aside, since it lies higher once each has its estimated correction for band filling. That estimate is rough for such a vacancy, so its moment is unsure. The crystal's gap in r²SCAN is 3.99 eV, and the vacancy leaves 2.0 holes in the valence band or near it. Electrons or holes crowd the band of so small a cell, and an estimate of that, 0.39 eV, has been taken off the energy. Even so, the vacancy's energy can lie 0.5 eV from a lone one's.", "Many real oxides, nitrides and halides trap a hole on one or two anions beside a cation's vacancy, and a functional without exact exchange tends to spread it. So such a vacancy's empty levels may lie much deeper in the gap, and nothing here shows that it is a shallow acceptor.", "A learned potential (PET-OMat) gave DFT its first guess, and found no other low minimum by pushing the atoms around this vacancy. From the undistorted crystal, DFT reached the same energy. Two further starting structures for DFT had a new bond between two of the vacancy's anions. Those gave no clearly lower form. Also relaxed: the same site from a starting structure with bonded anions, 0.81 eV higher (its largest move is N's 1.22 Å and its shortest new contact is N–N at 1.48 Å); the same site from a starting structure with bonded anions, 1.56 eV higher (its largest move is C's 1.07 Å and its shortest new contact is N–N at 1.46 Å)."]}, "run_times": {"this_property": ["The learned potential PET-OMat, relaxations of a supercell with a vacancy (59 atoms, 1 defect position): 2.1 min on 16 vCPUs (AMD EPYC).", "r²SCAN relaxation in a fixed cell, 7 runs (8 k-points): from 14 s (60 atoms, 5 steps) to 31 s (59 atoms, 11 steps) on 16 vCPUs (AMD EPYC), summing to 2.6 min.", "r²SCAN single point, 10 runs (59 atoms): from 12 s (8 k-points) to 23 s (8 k-points, spin-polarised) on 16 vCPUs, summing to 3.1 min.", "r²SCAN single point, 2 runs (4 atoms): 5 s (120 k-points) and 8 s (405 k-points) on 4 vCPUs (AMD EPYC).", "Together these used 2.1 vCPU-hours.", "Its runs, timed or not, include those on the perfect crystal, but not any shared ones behind its element's energy."]}}